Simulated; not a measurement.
{"title": "SiH₃Cl(g) → SiH₃* + Cl*, at an atom of a step's edge and a top atom bonded to it (bare Si and bare C) on otherwise H-covered 4H-SiC(000-1) with bilayer steps", "sort": "dissociative adsorption", "process": "epitaxy on 4H-SiC from the vapour, or its doping, pretreatment or contamination", "equation": "SiH₃Cl(g) → SiH₃* + Cl*", "surface": "H-covered 4H-SiC(000-1) with bilayer steps: the face that ends in C, with a strip of the top bilayer, four zigzag chains wide, that runs along ⟨11-20⟩ and repeats every eight. The slab is two atomic layers thinner between the strips. The site is at the edge that ends in atoms with one dangling bond each. At the other edge, a top atom of Si is bonded to the lower terrace, and one of C bears two H. The terraces are far narrower than an off-axis wafer's, and only one of the polytype's two sorts of bilayer is on top. Each dangling bond bears H, except at the reacting site. The site is an atom of a step's edge and a top atom bonded to it (Si and C), which are bare. What it costs to uncover a site isn't counted. In the equation, * marks a group on the surface.", "molecules": ["chlorosilane"], "series": [{"series": "dissociative adsorption, as the reaction changes (crystal: 4H-SiC; face: (000-1) with bilayer steps; cover of the other sites: H; at an atom of a step's edge and a top atom bonded to it (bare Si and bare C))", "what_changes": "the reaction", "here": "SiH₃Cl(g) → SiH₃* + Cl*"}, {"series": "dissociative adsorption, as the site changes (reaction: SiH₃Cl(g) → SiH₃* + Cl*; crystal: 4H-SiC; face: (000-1) with bilayer steps; cover of the other sites: H)", "what_changes": "the site", "here": "at an atom of a step's edge and a top atom bonded to it (bare Si and bare C)"}, {"series": "dissociative adsorption, as the face changes (reaction: SiH₃Cl(g) → SiH₃* + Cl*; crystal: 4H-SiC; cover of the other sites: H; site: an atom of a step's edge and a top atom bonded to it)", "what_changes": "the face", "here": "(000-1) with bilayer steps, at an atom of a step's edge and a top atom bonded to it (bare Si and bare C)"}], "method": {"slab": "The slab has 6 atomic layers, and was built at the bulk's r²SCAN+rVV10 lattice constants. Its lowest two layers are held, as is the underside's ending of H. The top's reconstruction and cover were chosen, and weren't tested against others. For this record DFT relaxed all but the 96 held atoms of the slab's 230 (Si₈₀C₈₀H₇₀), in a periodic cell of 12.30 by 21.30 Å at 90° (2.62 nm²) that is 25 Å high.", "dft": "Plane-wave PAW DFT in our DFT code, with a cutoff of 510 eV (around which the plane waves fade out), the single k-point (0.25, 0.25), Gaussian smearing of 0.02 eV and a dipole correction. Each gas is one molecule in a box, at the same cutoff. Structures were converged on r²SCAN+rVV10's own forces, to 0.03 eV/Å unless a doubt says otherwise, by our optimiser, in which a learned potential only chooses the next point. Each energy is then a single point with a search for lower electronic states, magnetic ones included. The values in HSE06-D3(BJ), rev-vdW-DF2, RPBE and ωB97M-V are such single points on r²SCAN+rVV10's structures, and not those methods' own minima or saddles. RPBE has no dispersion term, so can put a state that dispersion binds, as it does a large adsorbed molecule, far too high.", "search": "Paths were searched with the potential PET-MAD (PET-MAD-S 1.6, learned from r²SCAN without spin), with D3(BJ) added. From 2 choices of reacting atoms it relaxed 80 poses with the bonds half made, tried to climb from 2 of them to saddles, and drove the bonds from 10 other starts, and found 7 paths, repeats included. The choices were of these sorts: SiH₃ goes to the Si atom and Cl to the C atom; SiH₃ goes to the C atom and Cl to the Si atom. One of the lowest paths was then tried in DFT. A lower path, or another reaction altogether, may exist. Any barrier between the gas and the path's start wasn't searched for in DFT.", "zero_point_terms": "They are harmonic, from the vibrations of 15 atoms at and around the reacting bonds, with all the others held. Each is for r²SCAN+rVV10's own states, and needn't suit a method whose value is between others."}, "known_errors": ["This sort of step missed our check against measurements. Against 3 measured activation energies of hydrides' and HCl's sticking on Si(001) and Ge(001), with zero-point terms added and the lowest of our mechanisms for each, r²SCAN+rVV10 was off by 0.33 eV on average (98% of their mean size), and too low in each. On the same structures the error was 0.26 eV (77%) in HSE06-D3(BJ), 0.21 eV (62%) in rev-vdW-DF2, 0.19 eV (57%) in RPBE. An apparent activation energy of sticking is only a rough measure of the saddle's energy from the gas.", "In 94 random steps of this kind, a second search with two to four times the tries found a path more than 0.1 eV lower, or one with no barrier, in 6, where barriers averaged 1.0 eV. Six slower ones hadn't ended, and neither search can find a mechanism that wasn't among its routes.", "On our structures, mostly of non-metals, VASP's single points repeated 133 of r²SCAN+rVV10's barriers to 0.008 eV on average (1% of their mean size), and 159 reaction energies to 0.012 eV (1%). A finer k-mesh moved such values by under 0.01 eV on average (under 1%), and by 0.17 eV at most.", "Energies are electronic ones, extrapolated to no smearing, with no zero-point, thermal or entropy terms and no spin–orbit coupling. They hold for this slab and coverage, and the slab's size wasn't varied for this case."], "reacting_bonds": {"site_and_mechanism": "SiH₃ goes to the C atom and Cl to the Si atom", "bonds_to_form": ["Si231–C2", "Cl232–Si19"], "bonds_to_break": ["Si231–Cl232"]}, "outcome": "No barrier was found along this path. DFT followed it downhill to the reacted state. It starts 0.29 eV below the reactants apart, with the gas's nearest atom 2.5 Å from one of the surface's. The gas can also stay whole, as the adsorbed complex, and the barrier from that is unknown.", "values": [{"quantity": "barrier from the path's start to its end", "definition": "No saddle was found, in r²SCAN+rVV10. The other methods didn't test that.", "eV": {"r²SCAN+rVV10": 0.0}}, {"quantity": "adsorption energy", "definition": "The energy of the adsorbed complex less that of the reactants apart. It's negative where the gas binds, before it reacts. Only places near the reacting sites were searched.", "eV": {"r²SCAN+rVV10": -0.39, "HSE06-D3(BJ)": -0.53, "rev-vdW-DF2": -0.36, "RPBE": 0.22, "ωB97M-V": -0.43}, "agreement": "The slab's 4 methods with dispersion agree on the sign, and span 0.17 eV, or 44% of r²SCAN+rVV10's value. RPBE, without dispersion, has the opposite sign to r²SCAN+rVV10.", "zero_point_term_to_add_eV": {"r²SCAN+rVV10": 0.02}}, {"quantity": "reaction energy", "definition": "The energy of the path's end less that of the reactants apart. It's negative where the step releases energy. The product is the minimum in which this path ends, and may not be the lowest.", "eV": {"r²SCAN+rVV10": -3.33, "HSE06-D3(BJ)": -3.57, "rev-vdW-DF2": -3.15, "RPBE": -2.23, "ωB97M-V": -3.52}, "agreement": "The slab's 4 methods with dispersion agree on the sign, and span 0.42 eV, or 13% of r²SCAN+rVV10's value. RPBE, without dispersion, has the same sign as r²SCAN+rVV10.", "zero_point_term_to_add_eV": {"r²SCAN+rVV10": 0.07}}], "states": {"about": "All of these are r²SCAN+rVV10's, unless a key names another method. An atom's number is its place in the cell, and a bonded neighbour is any atom within about 1.3 times the sum of the covalent radii, which at a saddle can be a mere contact. Energies count from the surface before the step, with any arriving gas far away. Stiff vibrations are the harmonic ones above 1300 cm⁻¹, of the atoms around the reacting bonds alone. A slab's gap and edges are those of the whole thin slab at its k-points, surface states and underside included, so they aren't the material's own. Those points omit Γ, so they can overstate even the slab's gap, and serve only to compare states. Where a molecule has no bound empty level, its LUMO is a state of its box. The dipole is the whole cell's, and is positive where its positive end is on top.", "in_order": [{"state": "the surface before the step", "is": "a minimum", "stiff_vibrations_per_cm": [2124, 3048], "bonded_neighbours_Å": {"C2": "Si19 1.74, Si18 1.82, Si22 1.85", "Si19": "C2 1.74, C3 1.83, C47 1.83"}, "bader_charges_e": {"C2": -2.78, "Si19": 2.72}, "gap_eV": {"r²SCAN+rVV10": 2.13, "HSE06-D3(BJ)": 2.8}, "band_edges_from_the_vacuum_eV": {"r²SCAN+rVV10": {"highest_filled": -4.41, "lowest_empty": -2.27}, "HSE06-D3(BJ)": {"highest_filled": -4.8, "lowest_empty": -2.0}}, "dipole_e_Å": 2.28}, {"state": "the arriving gas", "is": "a molecule of SiH₃Cl", "lengths_Å": {"Si231–Cl232": 2.05}, "stiff_vibrations_per_cm": [2246, 2255, 2256], "bonded_neighbours_Å": {"Si231": "H234 1.48, H233 1.48, H235 1.48, Cl232 2.05", "Cl232": "Si231 2.05"}, "bader_charges_e": {"Si231": 2.84, "Cl232": -0.79}, "homo_lumo_gap_eV": {"r²SCAN+rVV10": 7.31, "HSE06-D3(BJ)": 7.88}}, {"state": "the adsorbed complex", "is": "a minimum off the path, the lowest that was found with the gas whole, which may lie at another site", "energy_eV": -0.39, "lengths_Å": {"Si231–Cl232": 2.04, "H234–Si19": 2.01, "Si231–Si19": 3.37}, "stiff_vibrations_per_cm": [2046, 2102, 2241, 2282, 3043], "bonded_neighbours_Å": {"Si19": "C2 1.74, C3 1.83, C47 1.84", "Si231": "H233 1.47, H235 1.48, H234 1.51, Cl232 2.04", "Cl232": "Si231 2.04", "H234": "Si231 1.51"}, "bader_charges_e": {"Si19": 2.74, "Si231": 2.83, "Cl232": -0.78, "H234": -0.7, "sum over the atoms from the gas": 0.0}, "gap_eV": {"r²SCAN+rVV10": 2.2, "HSE06-D3(BJ)": 2.82}, "dipole_e_Å": 2.31}, {"state": "the path's start", "is": "no minimum, but the point from which DFT's free relaxation began, as the potential's search placed it", "energy_eV": -0.29, "lengths_Å": {"Si231–C2": 3.51, "Cl232–Si19": 4.07, "Si231–Cl232": 2.06}}, {"state": "the path's end", "is": "a minimum", "energy_eV": -3.33, "lengths_Å": {"Si231–C2": 1.87, "Cl232–Si19": 2.12, "Si231–Cl232": 3.42}, "stiff_vibrations_per_cm": [2166, 2187, 2208, 2210, 3027], "bonded_neighbours_Å": {"C2": "Si19 1.86, Si231 1.87, Si18 1.89, Si22 1.90", "Si19": "C3 1.85, C2 1.86, C47 1.88, Cl232 2.12", "Si231": "H233 1.49, H235 1.49, H234 1.49, C2 1.87", "Cl232": "Si19 2.12"}, "bader_charges_e": {"C2": -2.9, "Si19": 2.91, "Si231": 2.8, "Cl232": -0.8, "sum over the atoms from the gas": -0.09}, "gap_eV": {"r²SCAN+rVV10": 3.29, "HSE06-D3(BJ)": 3.89}, "dipole_e_Å": 2.18}]}, "structures": {"about": "Positions in Å of the reacting groups and the atoms that hold them, with the vacuum along +z. The slab is periodic in its plane, so two bonded atoms may be printed a cell apart. The minima and saddles are r²SCAN+rVV10's.", "the path's start": "C2 4.60 9.72 13.16; C3 7.69 9.72 13.13; Si18 3.11 8.88 12.53; Si19 6.09 9.19 12.43; Si22 4.61 11.48 12.58; C47 6.16 8.87 10.63; Si231 4.45 9.74 16.67; Cl232 5.89 8.30 16.40; H233 4.93 11.04 16.15; H234 3.17 9.33 16.05; H235 4.26 9.86 18.14", "the path's end": "C2 4.61 9.75 13.18; C3 7.70 9.75 13.12; Si18 3.07 8.87 12.51; Si19 6.15 8.92 12.54; Si22 4.61 11.53 12.53; C47 6.15 8.86 10.67; Si231 4.55 9.68 15.04; Cl232 6.15 7.05 13.55; H233 5.90 9.65 15.65; H234 3.86 10.87 15.61; H235 3.80 8.49 15.52"}, "run_times": ["relaxations with the learned potential PET-MAD and D3(BJ) (230 atoms): 66 s on 8 vCPUs (AMD EPYC).", "search for the step's paths with the learned potential PET-MAD and D3(BJ) (235 atoms): 8,317 s on 16 vCPUs (AMD EPYC).", "r²SCAN+rVV10 relaxation in our DFT code, with the learned potential PET-MAD choosing the steps, 4 runs (230 to 235 atoms): 123 to 702 s each on 16 vCPUs (AMD EPYC, Intel Xeon).", "r²SCAN+rVV10 single point in our DFT code, with a search for lower electronic states, 6 runs (230 to 235 atoms): 158 to 321 s each on 16 vCPUs (AMD EPYC, AMD EPYC 9755, Intel Xeon).", "r²SCAN+rVV10 relaxation of a molecule in our DFT code, with the learned potential PET-MAD choosing the steps (5 atoms): 15 s on 8 vCPUs (AMD EPYC).", "r²SCAN+rVV10 single point of a molecule in our DFT code, with a search for lower electronic states (5 atoms): 17 s on 8 vCPUs (AMD EPYC).", "r²SCAN+rVV10 search for saddles and their ends in our DFT code, with the learned potential PET-MAD choosing the steps (235 atoms): 478 s on 16 vCPUs (AMD EPYC).", "rev-vdW-DF2 single point of a molecule in our DFT code, with a search for lower electronic states (5 atoms): 19 s on 8 vCPUs (AMD EPYC).", "RPBE single point of a molecule in our DFT code, with a search for lower electronic states (5 atoms): 10 s on 8 vCPUs (AMD EPYC).", "HSE06-D3(BJ) single point of a molecule in our DFT code, with a search for lower electronic states (5 atoms): 18 s on 8 vCPUs (AMD EPYC).", "ωB97M-V single point of a molecule in our DFT code, with a search for lower electronic states (5 atoms): 72 s on 8 vCPUs (AMD EPYC).", "rev-vdW-DF2 single point in our DFT code, with a search for lower electronic states (230 atoms): 135 s on 16 vCPUs (AMD EPYC).", "RPBE single point in our DFT code, with a search for lower electronic states (230 atoms): 126 s on 16 vCPUs (Intel Xeon).", "HSE06-D3(BJ) single point in our DFT code, with a search for lower electronic states (230 atoms): 30 s on one H200.", "ωB97M-V single point in our DFT code, with a search for lower electronic states (230 atoms): 111 s on one H200.", "rev-vdW-DF2 single points on 2 structures in our DFT code, with a search for lower electronic states (235 atoms): 408 s on 16 vCPUs (Intel Xeon).", "RPBE single points on 2 structures in our DFT code, with a search for lower electronic states (235 atoms): 249 s on 16 vCPUs (AMD EPYC).", "HSE06-D3(BJ) single points on 2 structures in our DFT code, with a search for lower electronic states (235 atoms): 4,479 s on 16 vCPUs (AMD EPYC 9755).", "a run of our DFT code that needed more memory (235 atoms): 3,397 s on 16 vCPUs (Intel Xeon).", "ωB97M-V single points on 2 structures in our DFT code, with a search for lower electronic states (235 atoms): 8,209 s on 32 vCPUs (AMD EPYC 9755).", "r²SCAN+rVV10 force constants by finite differences in our DFT code, 3 runs (230 to 235 atoms): 950 to 2,380 s each on 16 vCPUs (AMD EPYC).", "r²SCAN+rVV10 force constants by finite differences in our DFT code (5 atoms): 81 s on 8 vCPUs (AMD EPYC)."]}